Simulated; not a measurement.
{"formula": "Li2CuF5", "space_group": "C2/c", "property": "altermagnetism and spin splitting", "method": {"name": "r²SCAN", "program": "dft", "known_error": "Its classing of a given order agreed with a second analysis for all 137 antiferromagnets in our tests, so it is as sure as the calculated order and structure."}, "notes": ["In the calculated order, spins are opposed in all of the Cu–Cu pairs at 3.47 Å and in none at 5.02 Å. The real crystal's pattern can be another.", "The remaining notes are on the crystal's structure and ground state.", "r²SCAN can choose the wrong magnetic order, or give one to a crystal that really has none."], "caution": "The crystal's structure or ground state is in some doubt; see the notes after the results.", "values": {"is_altermagnet": false, "largest_spin_moment_within_a_sphere_μB": 1.2, "best_other_order_less_best_altermagnet_meV_per_magnetic_atom": -0.6}, "structure": {"cell": {"a": 9.949, "b": 5.015, "c": 6.945, "beta": 112.01}, "sites": [["Li", "8f", 0.1373, 0.4766, 0.2294], ["Cu", "4a", 0, 0, 0], ["F", "4e", 0, 0.8353, 0.25], ["F", "8f", 0.0811, 0.3225, 0.4557], ["F", "8f", 0.183, 0.1442, 0.1431]], "relaxed_in": "r²SCAN", "starting_structure": "a calculated one from the Materials Project"}, "ground_state": {"method": "r²SCAN", "program": "dft", "energy_above_hull_meV_per_atom": 5, "magnetic_order": "antiferromagnetic"}, "notes_on_the_results": {"notes": ["It isn't an altermagnet, since a translation takes one spin's atoms to the other's, which makes the two spins' bands the same at every k-point. Of the orders that were searched, the best altermagnet lies 0.6 meV per Cu higher. That compares the best order of each sort on the structure and k-points of the search's rougher runs, and so leaves out what each gains by relaxing.", "The remaining notes are on the crystal's structure and ground state.", "The crystal's relaxation began in space group P-1 with 16 atoms in the primitive cell, and ended within 0.03 Å of the higher symmetry of space group C2/c.", "Without a U, the gap in r²SCAN of a compound with moments on an open d shell can be several times too narrow."]}}